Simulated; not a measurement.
{"formula": "ZnIn2Te4", "space_group": "I-4", "property": "Raman spectrum", "method": {"name": "harmonic modes at Γ, from force constants by displacements in r²SCAN+rVV10, and Born charges and Raman tensors by perturbation theory in r²SCAN, with Placzek's formula for a powder's areas at 532 nm and 300 K, off resonance", "program": "The DFT code, with our own scripts for the modes, their symmetries and their areas", "known_error": "In our tests on 40 insulators, half of 110 measured Raman lines were met within 1.4%, and nine in ten within 7%; the line of largest area was the one that is measured strongest in 8 of 10 crystals (whose spectra we took from memory), and no efficiency was set against a measured one."}, "notes": ["Strongest means of largest area. Widths aren't calculated, and a narrow line may stand taller.", "Only a few kinds of bond are examined in naming a mode's motion, so it may also stretch others.", "Stability away from Γ wasn't calculated.", "The values leave out spin–orbit coupling.", "The remaining notes are on the crystal's structure and ground state.", "The gap in r²SCAN+rVV10 is typically 20 to 30% too narrow, by our tests.", "With spin–orbit coupling a gap in r²SCAN+rVV10 is usually too narrow, so it needn't be nearer the real one than the gap without."], "caution": "Some of these results are doubtful; see the notes after them.", "values": {"lines_allowed_by_symmetry": 13, "strongest_line_cm-1": 101, "strongest_line_percent_of_area": 50, "strongest_line_efficiency_1e-9_per_cm_per_sr": 13000, "total_efficiency_1e-9_per_cm_per_sr": 27000, "lines": [{"frequency_cm-1": 51, "symmetry": "E", "area_percent_of_strongest": 10, "kinetic_energy_and_motion": "Te 57%, In 36%"}, {"frequency_cm-1": 63, "symmetry": "B", "area_percent_of_strongest": 8, "kinetic_energy_and_motion": "Te 47%, In 30%, Zn 22%"}, {"frequency_cm-1": 67, "symmetry": "E", "area_percent_of_strongest": 20, "kinetic_energy_and_motion": "Te 63%, In 21%, Zn 16%"}, {"frequency_cm-1": 80, "symmetry": "B", "area_percent_of_strongest": 15, "kinetic_energy_and_motion": "Te 59%, In 41%"}, {"frequency_cm-1": 101, "symmetry": "A", "area_percent_of_strongest": 100, "kinetic_energy_and_motion": "Te 100%"}, {"frequency_cm-1": 127, "symmetry": "A", "area_percent_of_strongest": 28, "kinetic_energy_and_motion": "Te 100%"}, {"frequency_cm-1": 136, "symmetry": "A", "area_percent_of_strongest": 2, "kinetic_energy_and_motion": "Te 100%"}, {"frequency_cm-1": 156, "symmetry": "B", "area_percent_of_strongest": 6, "kinetic_energy_and_motion": "Te 57%, In 43%; stretches In–Te"}, {"frequency_cm-1": 159, "symmetry": "E", "area_percent_of_strongest": 5, "kinetic_energy_and_motion": "Zn 59%, Te 32%; stretches Zn–Te"}, {"frequency_cm-1": 163, "symmetry": "E", "area_percent_of_strongest": 4, "kinetic_energy_and_motion": "In 47%, Te 44%; stretches In–Te"}, {"frequency_cm-1": 171, "symmetry": "E", "area_percent_of_strongest": 1, "kinetic_energy_and_motion": "In 58%, Te 41%; stretches In–Te"}, {"frequency_cm-1": 174, "symmetry": "B", "area_percent_of_strongest": 1, "kinetic_energy_and_motion": "Te 50%, In 49%; stretches In–Te"}, {"frequency_cm-1": 182, "symmetry": "B", "area_percent_of_strongest": 1, "kinetic_energy_and_motion": "Zn 69%, Te 24%; stretches Zn–Te"}], "optical_modes_by_where_symmetry_allows_them": {"Raman": "3A", "Raman and infrared": "5B + 5E"}, "mean_electronic_permittivity": 8.73}, "structure": {"cell": {"a": 6.157, "c": 12.335}, "sites": [["Zn", "2a", 0, 0, 0], ["In", "2b", 0, 0, 0.5], ["In", "2c", 0, 0.5, 0.25], ["Te", "8g", 0.2134, 0.2648, 0.8676]], "relaxed_in": "r²SCAN+rVV10", "starting_structure": "a calculated one from the Materials Project"}, "ground_state": {"method": "r²SCAN+rVV10", "program": "dft", "energy_above_hull_meV_per_atom": 0, "magnetic_order": "none"}, "notes_on_the_results": {"notes": ["In the vibration at 101 cm⁻¹, with the largest move of an atom taken as 0.1 Å, the first-order changes of length include +0.05 Å for Zn–Te (2.66 Å long) and +0.03 to +0.05 Å for In–Te (2.81 Å long).", "With a least direct gap of only 1.37 eV in r²SCAN+rVV10, the Raman strengths are rough, and in our test a gap of 1.2 eV gave ZnO the wrong strongest line. They grow fast as a gap narrows, so any error in the gap shows in them, and a laser of 2.33 eV that is near the real gap, or above it, gives other strengths, by resonance.", "Polar modes are given at their transverse frequencies, with only the Raman area that is scattered within about 15 cm⁻¹ of those. Their longitudinal and oblique waves scatter at other frequencies, up to 194 cm⁻¹, and are left out of the lines, the total and the shares."]}, "run_times": {"this_property": ["r²SCAN+rVV10 finite-difference Γ-point phonons with their ground state (7 atoms, 5×5×5 k-mesh): 66 s on 16 vCPUs (AMD EPYC).", "r²SCAN DFPT permittivity and Born charges with their ground state (7 atoms, 5×5×5 k-mesh, 9×9×9 k-mesh for the density and further k-points of its own for the field's response): 2.9 min on 4 vCPUs (Intel Xeon 6975P-C).", "r²SCAN DFPT Raman tensors and χ⁽²⁾ with their ground state (7 atoms, 4×4×4 k-mesh, 8×8×8 k-mesh for the density and further k-points of its own for the field's response): 8.6 min on 16 vCPUs (AMD EPYC).", "Together these used 2.8 vCPU-hours."]}}